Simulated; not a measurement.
{"material": "amorphous Pr₀.₆Ga₀.₄O₁.₅ on Si", "family": "amorphous insulators on silicon, germanium and other cubic channels", "design": {"channel": "Si", "host": "Pr", "guest": "Ga", "share": 0.4, "nitrogen": 0}, "what": "one cell of amorphous Pr₀.₆Ga₀.₄O₁.₅", "formula": "Ga16Pr24O60", "method": "Quenched from the melt with the learned potential PET-MAD, which also gave the vibrations, and relaxed with its cell in r²SCAN (our DFT code). The gap with vibrations is from one snapshot, so its difference from the gap at rest is noisy. A gap is at Γ. It passes over one filled level for every 20 anions, and up to as many empty ones that are spread over fewer than ten atoms. The optical permittivity is from r²SCAN in VASP.", "check_against_measurements": {"summary": "This method failed its check, against internal photoemission from one group on 12 channels and photoemission from seven groups on silicon. Between channels, a change in the insulator's conduction edge over the channel's valence edge was 0.68 eV off (root mean square), where 0.5 was allowed and predicting no change gives 0.70. A change of insulator was 0.69 eV off for electrons, against 0.64, and 0.87 for holes, against 0.92. Without silica, both were about twice as far off as predicting no change. Against internal photoemission, the conduction edges of insulators other than silica lay 0.5 eV too low on silicon, on average, and 0.5 eV too high on germanium. Barriers for holes were 0.7 eV too high on average, and Al₂O₃'s and HfO₂'s on silicon 0.9 to 2.3 eV too high. Nine of the alloy channels weren't compared, SiGe among them. The channel's gap, which the barrier for electrons subtracts, is unchecked, as are the density, the permittivity and the bonds.", "properties": {}}, "known_limit": "Where our DFT code holds a lanthanide's 4f shell in the core, it uses pslibrary's PAW files with an added f projector. That projector was set by agreement with VASP, so a repeat in VASP isn't wholly independent.", "caveats": ["The learned potential treated Pr as La. DFT has Pr with its 4f shell in the core, so the edges leave out any 4f levels.", "By our own rule, a cell is partly crystallised if its cations' strongest Bragg peak is over half a perfect crystal's. Glassy ones have 0.15 to 0.4 of it, and some lie between.", "The hybrid's gaps of these glasses can miss those of real films by about 2 eV either way. Silica's is 9.9 eV against a measured 8.9 (Afanas'ev and Stesmans, 2000)."], "quench_ps": 13.8, "partly_crystallised": false, "density_g_cm3": 5.923, "optical_permittivity_zz": 3.851, "gap_ev": {"r2scan": 3.46, "hse06": 4.473, "dielectric_dependent_pbe0": 5.294, "dielectric_dependent_pbe0_with_vibrations": 4.906}, "cations": {"Ga": {"anions_around": 4.0, "median_bond_angstrom": 1.852}, "Pr": {"anions_around": 7.0, "median_bond_angstrom": 2.477}}, "largest_force_left_ev_angstrom": 0.065, "structure_from_learned_potential": {"lattice_angstrom": [[11.637, 0.0, 0.0], [0.0, 11.637, 0.0], [0.0, 0.0, 11.637]], "sites_fractional": [["O", 0.1878, 0.6839, 0.0035], ["Pr", 0.201, 0.1452, 0.7178], ["O", 0.6207, 0.8978, 0.9459], ["O", 0.4226, 0.5913, 0.9889], ["Pr", 0.3768, 0.4312, 0.6749], ["Pr", 0.4758, 0.687, 0.5677], ["O", 0.3557, 0.0786, 0.3445], ["Pr", 0.571, 0.1168, 0.2586], ["O", 0.6181, 0.9188, 0.2139], ["O", 0.7495, 0.6448, 0.8403], ["Ga", 0.8515, 0.2452, 0.6863], ["O", 0.3458, 0.1547, 0.8598], ["Pr", 0.698, 0.4645, 0.7571], ["O", 0.2484, 0.3057, 0.3819], ["O", 0.0584, 0.5758, 0.4901], ["Ga", 0.3232, 0.6762, 0.0753], ["Ga", 0.9164, 0.0625, 0.1617], ["Pr", 0.7662, 0.5727, 0.1767], ["O", 0.5324, 0.565, 0.7269], ["Ga", 0.3597, 0.2112, 0.4344], ["O", 0.266, 0.7225, 0.4615], ["O", 0.6346, 0.702, 0.0981], ["Pr", 0.7694, 0.8677, 0.0885], ["Ga", 0.4848, 0.2367, 0.8481], ["O", 0.5953, 0.1681, 0.9365], ["O", 0.8149, 0.731, 0.282], ["O", 0.4213, 0.0751, 0.1178], ["O", 0.2235, 0.9335, 0.9266], ["O", 0.7676, 0.3358, 0.5892], ["Pr", 0.5967, 0.16, 0.5786], ["Pr", 0.0701, 0.5072, 0.7007], ["O", 0.67, 0.7216, 0.5592], ["Ga", 0.1186, 0.017, 0.0032], ["O", 0.1911, 0.3523, 0.6109], ["O", 0.2629, 0.9562, 0.6778], ["O", 0.4085, 0.3852, 0.1406], ["O", 0.0531, 0.6047, 0.2391], ["O", 0.1879, 0.0994, 0.1242], ["O", 0.3619, 0.16, 0.5824], ["Pr", 0.56, 0.7021, 0.8938], ["Pr", 0.7293, 0.0311, 0.8473], ["Ga", 0.9994, 0.3263, 0.2327], ["Ga", 0.8819, 0.7078, 0.9047], ["O", 0.0743, 0.1359, 0.9038], ["O", 0.0083, 0.6289, 0.8555], ["O", 0.5499, 0.3051, 0.7198], ["Pr", 0.055, 0.5403, 0.0437], ["O", 0.0017, 0.9496, 0.0853], ["Pr", 0.1876, 0.505, 0.3442], ["Pr", 0.4295, 0.9829, 0.9432], ["O", 0.0701, 0.8556, 0.4275], ["O", 0.8676, 0.9582, 0.2734], ["O", 0.8373, 0.2806, 0.8506], ["O", 0.3099, 0.6248, 0.2257], ["O", 0.6343, 0.4506, 0.9773], ["O", 0.7921, 0.1036, 0.6602], ["O", 0.0062, 0.2665, 0.703], ["Pr", 0.8992, 0.0547, 0.4535], ["Ga", 0.1263, 0.2772, 0.4845], ["O", 0.252, 0.582, 0.7207], ["O", 0.105, 0.1221, 0.5126], ["O", 0.4114, 0.8106, 0.0767], ["Ga", 0.4267, 0.9356, 0.6782], ["O", 0.8924, 0.4056, 0.1423], ["O", 0.1349, 0.3795, 0.1691], ["Pr", 0.2476, 0.9587, 0.4754], ["O", 0.6352, 0.2937, 0.2075], ["Ga", 0.333, 0.7509, 0.3191], ["Pr", 0.2635, 0.2775, 0.045], ["O", 0.8942, 0.6931, 0.0614], ["Pr", 0.2025, 0.7658, 0.8098], ["O", 0.2566, 0.8806, 0.2645], ["O", 0.4229, 0.5042, 0.4883], ["O", 0.4228, 0.8075, 0.7767], ["Pr", 0.0101, 0.7966, 0.2448], ["O", 0.4494, 0.893, 0.5292], ["O", 0.6984, 0.5049, 0.3505], ["Ga", 0.9999, 0.2699, 0.8668], ["O", 0.7961, 0.0809, 0.0578], ["Pr", 0.8454, 0.7548, 0.6617], ["O", 0.4919, 0.7446, 0.3265], ["O", 0.541, 0.0303, 0.7363], ["O", 0.4005, 0.3655, 0.899], ["O", 0.014, 0.3573, 0.396], ["O", 0.8427, 0.8907, 0.5242], ["Pr", 0.6913, 0.8471, 0.403], ["Ga", 0.3007, 0.0221, 0.204], ["Pr", 0.7375, 0.2847, 0.0478], ["Ga", 0.1077, 0.7253, 0.5113], ["O", 0.0633, 0.7474, 0.6592], ["Ga", 0.4786, 0.4465, 0.0118], ["O", 0.5098, 0.255, 0.4108], ["O", 0.0991, 0.3824, 0.9094], ["O", 0.6859, 0.0637, 0.4226], ["O", 0.9525, 0.1796, 0.2546], ["Pr", 0.5162, 0.4329, 0.3193], ["Ga", 0.5309, 0.7922, 0.1778], ["O", 0.8532, 0.8581, 0.8571], ["Pr", 0.8565, 0.4801, 0.4656], ["O", 0.8639, 0.5481, 0.6457]]}, "structure_after_r2scan": {"lattice_angstrom": [[11.278, 0.119, -0.164], [0.119, 11.642, 0.05], [-0.164, 0.05, 11.656]], "sites_fractional": [["O", 0.1783, 0.6965, 0.9971], ["Pr", 0.1956, 0.1386, 0.7178], ["O", 0.6274, 0.8943, 0.9455], ["O", 0.4184, 0.5988, 0.9915], ["Pr", 0.3805, 0.4301, 0.6728], ["Pr", 0.4668, 0.6825, 0.5706], ["O", 0.3532, 0.0819, 0.3389], ["Pr", 0.5665, 0.1165, 0.2647], ["O", 0.6101, 0.9215, 0.2139], ["O", 0.7503, 0.6469, 0.8421], ["Ga", 0.8523, 0.2458, 0.6858], ["O", 0.345, 0.1594, 0.8558], ["Pr", 0.7034, 0.4625, 0.7645], ["O", 0.2448, 0.3071, 0.3855], ["O", 0.0569, 0.5788, 0.4953], ["Ga", 0.3168, 0.6877, 0.0738], ["Ga", 0.9348, 0.0636, 0.1572], ["Pr", 0.7851, 0.5787, 0.1805], ["O", 0.5308, 0.5641, 0.7292], ["Ga", 0.3595, 0.2091, 0.4366], ["O", 0.2626, 0.729, 0.4605], ["O", 0.6366, 0.7, 0.0995], ["Pr", 0.7719, 0.8713, 0.0985], ["Ga", 0.4867, 0.2399, 0.8506], ["O", 0.5958, 0.1621, 0.9413], ["O", 0.8126, 0.7479, 0.2788], ["O", 0.4078, 0.0934, 0.1137], ["O", 0.2321, 0.9399, 0.9184], ["O", 0.7599, 0.3315, 0.5849], ["Pr", 0.6006, 0.1551, 0.5827], ["Pr", 0.0727, 0.507, 0.7027], ["O", 0.6657, 0.7062, 0.554], ["Ga", 0.1154, 0.0124, 0.9915], ["O", 0.197, 0.345, 0.6143], ["O", 0.259, 0.9496, 0.6734], ["O", 0.4141, 0.3974, 0.1444], ["O", 0.0225, 0.5933, 0.2447], ["O", 0.1696, 0.1049, 0.1154], ["O", 0.3639, 0.1411, 0.5777], ["Pr", 0.5625, 0.7023, 0.8963], ["Pr", 0.742, 0.0294, 0.849], ["Ga", 0.004, 0.3307, 0.2287], ["Ga", 0.8875, 0.71, 0.9067], ["O", 0.0551, 0.121, 0.8845], ["O", 0.0036, 0.6104, 0.8591], ["O", 0.5525, 0.3031, 0.7224], ["Pr", 0.0628, 0.5395, 0.0473], ["O", 0.0078, 0.9386, 0.0824], ["Pr", 0.1861, 0.5061, 0.3521], ["Pr", 0.4386, 0.9901, 0.9459], ["O", 0.0645, 0.8639, 0.4326], ["O", 0.8804, 0.9633, 0.2679], ["O", 0.8326, 0.2839, 0.8498], ["O", 0.2818, 0.6368, 0.2219], ["O", 0.64, 0.451, 0.9776], ["O", 0.8006, 0.1017, 0.6624], ["O", 0.0082, 0.2815, 0.7063], ["Pr", 0.903, 0.0387, 0.4539], ["Ga", 0.1232, 0.2771, 0.4867], ["O", 0.2605, 0.5872, 0.7143], ["O", 0.1, 0.1228, 0.514], ["O", 0.4064, 0.82, 0.0775], ["Ga", 0.4296, 0.9354, 0.6764], ["O", 0.8968, 0.4057, 0.1251], ["O", 0.1454, 0.385, 0.176], ["Pr", 0.2501, 0.9628, 0.4723], ["O", 0.6399, 0.2858, 0.2121], ["Ga", 0.326, 0.755, 0.317], ["Pr", 0.2724, 0.2776, 0.0489], ["O", 0.9027, 0.7019, 0.0618], ["Pr", 0.21, 0.7682, 0.8051], ["O", 0.2463, 0.8884, 0.2631], ["O", 0.4108, 0.504, 0.4816], ["O", 0.4246, 0.8064, 0.7749], ["Pr", 0.0178, 0.7956, 0.2451], ["O", 0.4537, 0.8895, 0.5282], ["O", 0.7022, 0.5079, 0.3438], ["Ga", 0.0002, 0.2705, 0.8702], ["O", 0.8084, 0.0799, 0.049], ["Pr", 0.8401, 0.7442, 0.6654], ["O", 0.488, 0.7394, 0.3227], ["O", 0.547, 0.0266, 0.7375], ["O", 0.4012, 0.3687, 0.903], ["O", 0.0109, 0.3617, 0.3943], ["O", 0.8383, 0.8787, 0.5277], ["Pr", 0.6803, 0.843, 0.4075], ["Ga", 0.2901, 0.0287, 0.1988], ["Pr", 0.7412, 0.28, 0.0513], ["Ga", 0.1024, 0.7303, 0.5162], ["O", 0.0591, 0.744, 0.664], ["Ga", 0.4811, 0.454, 0.0127], ["O", 0.512, 0.2535, 0.4166], ["O", 0.1079, 0.3702, 0.9254], ["O", 0.6846, 0.0555, 0.4255], ["O", 0.9526, 0.1864, 0.2472], ["Pr", 0.5214, 0.4284, 0.3205], ["Ga", 0.5314, 0.7896, 0.1774], ["O", 0.8626, 0.8562, 0.8453], ["Pr", 0.8537, 0.4748, 0.4716], ["O", 0.8648, 0.5386, 0.6542]]}, "run_times": ["r²SCAN and HSE06 on the channel's crystal in our DFT code (8 atoms): 26 s on 16 vCPUs (Intel Xeon).", "melt, quench and vibrations of the glass with PET-MAD, 6 runs (100 atoms): 980 to 1,874 s each on 4 vCPUs (AMD EPYC, Intel Xeon).", "r²SCAN relaxation of the glass in our DFT code, 6 runs (100 atoms): 246 to 1,194 s each on 16 vCPUs (Intel Xeon).", "levels of the glass in our DFT code, once with HSE06 and twice with dielectric-dependent PBE0, 6 runs (100 atoms): 304 to 681 s each on 16 vCPUs (AMD EPYC, Intel Xeon).", "melt and quench of the insulator on the channel with PET-MAD, 10 runs (219 atoms): 520 to 1,505 s each on 16 vCPUs (AMD EPYC, Intel Xeon).", "r²SCAN relaxation of the stack in our DFT code, 10 runs (219 atoms): 236 to 519 s each on 16 vCPUs (Intel Xeon)."]}